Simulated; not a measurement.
{"material": "amorphous BeO on Si", "family": "amorphous insulators on silicon, germanium and other cubic channels", "design": {"channel": "Si", "host": "Be", "guest": null, "share": 0.2, "nitrogen": 0}, "what": "one periodic stack of amorphous BeO and Si(001), with two interfaces", "formula": "Be84O100Si88", "method": "A stack is periodic, with two abrupt interfaces on Si(001), and has no native oxide, interlayer, hydrogen or fixed charge. The insulator has just enough extra anions to take the electrons of the faces' cut bonds. The insulator was melted and quenched between the faces by the learned potential PET-MAD, with every mass set to 25 u, under restraints that keep the channel whole, its back bonds free of anions, the anions apart and the film unpolarised. Then r²SCAN relaxed it for up to about eight steps at one k-point, with the channel's inner planes held, and lined up the two sides by the potentials at their atoms. The insulator's edges are medians over 6 cells of the glass alone, which PET-MAD quenched and r²SCAN relaxed. They are from PBE0 with 1/ε∞ of exact exchange, in one snapshot of PET-MAD's zero-point and 300 K vibrations. The channel's edges are HSE06's at r²SCAN's lattice, with the valence edge raised as spin–orbit coupling raises r²SCAN's. The code is our DFT code, but for the channel's lattice and spin–orbit shift and the glass's ε∞, which are VASP's.", "check_against_measurements": {"summary": "This method failed its check, against internal photoemission from one group on 12 channels and photoemission from seven groups on silicon. Between channels, a change in the insulator's conduction edge over the channel's valence edge was 0.68 eV off (root mean square), where 0.5 was allowed and predicting no change gives 0.70. A change of insulator was 0.69 eV off for electrons, against 0.64, and 0.87 for holes, against 0.92. Without silica, both were about twice as far off as predicting no change. Against internal photoemission, the conduction edges of insulators other than silica lay 0.5 eV too low on silicon, on average, and 0.5 eV too high on germanium. Barriers for holes were 0.7 eV too high on average, and Al₂O₃'s and HfO₂'s on silicon 0.9 to 2.3 eV too high. Nine of the alloy channels weren't compared, SiGe among them. The channel's gap, which the barrier for electrons subtracts, is unchecked, as are the density, the permittivity and the bonds.", "properties": {}}, "caveats": ["The potential feels no long-range field, and it sets where the ions near the interface end up, and so the interface's dipole. Melting eight pairs again in r²SCAN moved their mean barriers by up to 0.7 eV, and the standard errors leave that out.", "A stack has a gap if r²SCAN gives it over 0.3 eV at its one k-point. The others are averaged in, and the mean is unsound if they are the majority.", "By our own rule, a cell is partly crystallised if its cations' strongest Bragg peak is over half a perfect crystal's. Glassy ones have 0.15 to 0.4 of it, and some lie between.", "The hybrid's gaps of these glasses can miss those of real films by about 2 eV either way. Silica's is 9.9 eV against a measured 8.9 (Afanas'ev and Stesmans, 2000)."], "this_stack": {"electron_barrier_ev": 2.548, "hole_barrier_ev": 4.67, "r2scan_gap_at_one_k_point_ev": 0.988}, "mean_of_all_stacks": {"electron_barrier_ev": 2.825, "hole_barrier_ev": 4.393, "percent_with_a_gap": 90.0}, "partly_crystallised": false, "strongest_bragg_peak_of_the_cations": 0.16, "mean_atom_of_the_channel_faces": {"bonds_to_insulator_anions": 2.0, "bonds_to_insulator_cations": 0.062, "bonds_along_the_face": 0.0, "share_with_under_four_bonds": 0.0}, "largest_force_left_ev_angstrom": 0.364, "quench_ps": 14.7, "structure_from_learned_potential": {"lattice_angstrom": [[10.88, 0.0, 0.0], [0.0, 10.88, 0.0], [0.0, 0.0, 29.598]], "sites_fractional": [["Si", 0.021, 0.0331, 0.4592], ["Si", 0.235, 0.2272, 0.4594], ["Si", 0.9902, 0.4833, 0.4624], ["Si", 0.2621, 0.7809, 0.468], ["Si", 0.4901, 0.9677, 0.4645], ["Si", 0.7791, 0.2784, 0.4592], ["Si", 0.5053, 0.5013, 0.4522], ["Si", 0.7214, 0.6976, 0.4652], ["Si", 0.1261, 0.3721, 0.4148], ["Si", 0.3814, 0.1156, 0.4168], ["Si", 0.1254, 0.88, 0.4168], ["Si", 0.3589, 0.6275, 0.4171], ["Si", 0.6284, 0.3678, 0.4108], ["Si", 0.8775, 0.1312, 0.413], ["Si", 0.6311, 0.8633, 0.4185], ["Si", 0.8777, 0.6197, 0.4165], ["Si", 0.0014, 0.2527, 0.3667], ["Si", 0.2514, 0.9989, 0.3686], ["Si", 0.0003, 0.7511, 0.3706], ["Si", 0.2458, 0.5004, 0.3686], ["Si", 0.4987, 0.2431, 0.3681], ["Si", 0.7485, 0.998, 0.3706], ["Si", 0.4971, 0.7473, 0.3701], ["Si", 0.7521, 0.5006, 0.3673], ["Si", 0.125, 0.125, 0.3216], ["Si", 0.375, 0.375, 0.3216], ["Si", 0.125, 0.625, 0.3216], ["Si", 0.375, 0.875, 0.3216], ["Si", 0.625, 0.125, 0.3216], ["Si", 0.875, 0.375, 0.3216], ["Si", 0.625, 0.625, 0.3216], ["Si", 0.875, 0.875, 0.3216], ["Si", 0.0, 0.0, 0.2757], ["Si", 0.25, 0.25, 0.2757], ["Si", 0.0, 0.5, 0.2757], ["Si", 0.25, 0.75, 0.2757], ["Si", 0.5, 0.0, 0.2757], ["Si", 0.75, 0.25, 0.2757], ["Si", 0.5, 0.5, 0.2757], ["Si", 0.75, 0.75, 0.2757], ["Si", 0.125, 0.375, 0.2297], ["Si", 0.375, 0.125, 0.2297], ["Si", 0.125, 0.875, 0.2297], ["Si", 0.375, 0.625, 0.2297], ["Si", 0.625, 0.375, 0.2297], ["Si", 0.875, 0.125, 0.2297], ["Si", 0.625, 0.875, 0.2297], ["Si", 0.875, 0.625, 0.2297], ["Si", 0.0, 0.25, 0.1838], ["Si", 0.25, 0.0, 0.1838], ["Si", 0.0, 0.75, 0.1838], ["Si", 0.25, 0.5, 0.1838], ["Si", 0.5, 0.25, 0.1838], ["Si", 0.75, 0.0, 0.1838], ["Si", 0.5, 0.75, 0.1838], ["Si", 0.75, 0.5, 0.1838], ["Si", 0.125, 0.125, 0.1378], ["Si", 0.375, 0.375, 0.1378], ["Si", 0.125, 0.625, 0.1378], ["Si", 0.375, 0.875, 0.1378], ["Si", 0.625, 0.125, 0.1378], ["Si", 0.875, 0.375, 0.1378], ["Si", 0.625, 0.625, 0.1378], ["Si", 0.875, 0.875, 0.1378], ["Si", 0.0047, 0.9981, 0.094], ["Si", 0.252, 0.2491, 0.0908], ["Si", 0.0, 0.5012, 0.089], ["Si", 0.2507, 0.7471, 0.0914], ["Si", 0.504, 0.9969, 0.0911], ["Si", 0.7527, 0.2505, 0.092], ["Si", 0.5033, 0.4983, 0.0937], ["Si", 0.7457, 0.7526, 0.0903], ["Si", 0.1265, 0.373, 0.0423], ["Si", 0.3886, 0.1275, 0.0463], ["Si", 0.1266, 0.8752, 0.0472], ["Si", 0.3808, 0.6212, 0.0473], ["Si", 0.6318, 0.38, 0.0478], ["Si", 0.8882, 0.1295, 0.0489], ["Si", 0.619, 0.8742, 0.04], ["Si", 0.8722, 0.6305, 0.0442], ["Si", 0.0367, 0.2144, 0.9973], ["Si", 0.2506, 0.0097, 0.0047], ["Si", 0.9736, 0.7831, 0.0013], ["Si", 0.2828, 0.4737, 0.0024], ["Si", 0.498, 0.2724, 0.0005], ["Si", 0.774, 0.9957, 0.006], ["Si", 0.5161, 0.7136, 0.995], ["Si", 0.7354, 0.5161, 0.9985], ["O", 0.0404, 0.7318, 0.9584], ["Be", 0.4745, 0.1462, 0.7711], ["Be", 0.2614, 0.7607, 0.6418], ["Be", 0.8142, 0.7422, 0.5569], ["Be", 0.8059, 0.708, 0.7965], ["O", 0.7272, 0.5802, 0.8059], ["O", 0.7267, 0.635, 0.6859], ["O", 0.9492, 0.7649, 0.5387], ["Be", 0.0709, 0.7784, 0.7548], ["Be", 0.1062, 0.3845, 0.6736], ["Be", 0.2521, 0.6823, 0.5633], ["O", 0.3865, 0.3704, 0.9889], ["O", 0.7319, 0.4412, 0.5692], ["O", 0.8735, 0.4172, 0.8551], ["Be", 0.9814, 0.1789, 0.7013], ["O", 0.7525, 0.3871, 0.6588], ["O", 0.9637, 0.7361, 0.7852], ["O", 0.5065, 0.2329, 0.5432], ["Be", 0.6756, 0.0991, 0.8314], ["Be", 0.5798, 0.8948, 0.6427], ["Be", 0.4958, 0.1802, 0.8469], ["O", 0.8102, 0.1449, 0.8223], ["O", 0.1194, 0.173, 0.6029], ["O", 0.1664, 0.1038, 0.7862], ["Be", 0.3853, 0.936, 0.8251], ["O", 0.7694, 0.6697, 0.5997], ["Be", 0.8043, 0.8999, 0.7256], ["O", 0.1287, 0.1295, 0.4744], ["Be", 0.8689, 0.2665, 0.8553], ["Be", 0.0249, 0.5946, 0.7013], ["O", 0.5866, 0.1955, 0.8], ["Be", 0.0594, 0.209, 0.7953], ["O", 0.3025, 0.4535, 0.8234], ["Be", 0.7632, 0.3871, 0.9104], ["O", 0.6854, 0.8903, 0.9073], ["O", 0.0451, 0.5413, 0.9042], ["Be", 0.4504, 0.7124, 0.6944], ["Be", 0.7998, 0.0156, 0.577], ["Be", 0.2896, 0.3409, 0.726], ["O", 0.1432, 0.838, 0.6605], ["O", 0.3136, 0.1129, 0.6527], ["Be", 0.3772, 0.5782, 0.8491], ["Be", 0.9648, 0.8123, 0.8334], ["O", 0.9638, 0.144, 0.7567], ["Be", 0.8826, 0.031, 0.657], ["O", 0.0915, 0.0856, 0.6897], ["O", 0.5543, 0.2389, 0.6319], ["O", 0.9561, 0.5219, 0.7404], ["O", 0.5414, 0.8245, 0.6888], ["Be", 0.2072, 0.7797, 0.8563], ["O", 0.3087, 0.9579, 0.9581], ["O", 0.7261, 0.0136, 0.745], ["Be", 0.979, 0.1587, 0.5905], ["O", 0.3246, 0.6807, 0.6805], ["Be", 0.1645, 0.4435, 0.807], ["Be", 0.6334, 0.0535, 0.7074], ["Be", 0.0238, 0.6012, 0.7763], ["Be", 0.5893, 0.55, 0.8005], ["O", 0.9517, 0.472, 0.6139], ["O", 0.3074, 0.6965, 0.88], ["O", 0.3989, 0.0829, 0.8147], ["Be", 0.8232, 0.292, 0.6935], ["O", 0.7907, 0.4486, 0.9556], ["O", 0.5565, 0.4485, 0.6865], ["Be", 0.0439, 0.5805, 0.6236], ["O", 0.7892, 0.2425, 0.9032], ["Be", 0.6151, 0.1483, 0.5304], ["O", 0.5415, 0.4264, 0.7766], ["Be", 0.4241, 0.3161, 0.5156], ["O", 0.3806, 0.8714, 0.4802], ["Be", 0.6494, 0.9062, 0.7787], ["O", 0.4117, 0.4999, 0.8942], ["O", 0.6412, 0.0178, 0.6576], ["O", 0.0007, 0.2187, 0.9433], ["O", 0.6279, 0.6176, 0.9852], ["Be", 0.6271, 0.9394, 0.5553], ["Be", 0.4383, 0.5429, 0.5418], ["O", 0.1939, 0.7519, 0.5155], ["Be", 0.2854, 0.0014, 0.9111], ["Be", 0.5766, 0.9655, 0.8821], ["O", 0.8513, 0.1549, 0.6787], ["Be", 0.9286, 0.0737, 0.8442], ["O", 0.2501, 0.8793, 0.8229], ["O", 0.5703, 0.2352, 0.9557], ["O", 0.4293, 0.9188, 0.8802], ["O", 0.2933, 0.2774, 0.5057], ["O", 0.4836, 0.6337, 0.82], ["Be", 0.2364, 0.589, 0.7054], ["Be", 0.0538, 0.9616, 0.8822], ["Be", 0.6805, 0.5883, 0.5651], ["Be", 0.1434, 0.9604, 0.8014], ["O", 0.128, 0.5249, 0.6717], ["O", 0.7301, 0.7933, 0.7549], ["O", 0.4959, 0.0703, 0.7246], ["O", 0.5205, 0.6468, 0.7358], ["O", 0.2428, 0.5345, 0.9533], ["Be", 0.457, 0.9131, 0.7291], ["Be", 0.39, 0.4038, 0.7833], ["Be", 0.9968, 0.3781, 0.5792], ["O", 0.6751, 0.0852, 0.576], ["Be", 0.1079, 0.2068, 0.8944], ["O", 0.7722, 0.8957, 0.5514], ["O", 0.1323, 0.6614, 0.7376], ["O", 0.1655, 0.0575, 0.8939], ["Be", 0.3066, 0.2532, 0.6453], ["Be", 0.1515, 0.4606, 0.9192], ["O", 0.9018, 0.2719, 0.5728], ["O", 0.058, 0.5504, 0.5046], ["O", 0.6587, 0.9484, 0.8284], ["O", 0.0121, 0.9586, 0.8286], ["Be", 0.4837, 0.7215, 0.7806], ["Be", 0.8171, 0.4298, 0.6114], ["O", 0.4398, 0.2945, 0.8673], ["O", 0.3593, 0.2585, 0.764], ["O", 0.8931, 0.9031, 0.6847], ["O", 0.5323, 0.6194, 0.5685], ["O", 0.4785, 0.4456, 0.503], ["Be", 0.7868, 0.3249, 0.5458], ["O", 0.3341, 0.7578, 0.5973], ["O", 0.7582, 0.0724, 0.9567], ["Be", 0.7525, 0.4877, 0.8441], ["Be", 0.8174, 0.1523, 0.7657], ["Be", 0.819, 0.6661, 0.6467], ["Be", 0.1668, 0.5077, 0.5461], ["Be", 0.0495, 0.682, 0.912], ["Be", 0.2921, 0.1554, 0.7922], ["O", 0.118, 0.6298, 0.5815], ["O", 0.7529, 0.2781, 0.7442], ["O", 0.8807, 0.382, 0.4789], ["Be", 0.0621, 0.6851, 0.533], ["Be", 0.6874, 0.5036, 0.6819], ["O", 0.6545, 0.4352, 0.877], ["O", 0.4386, 0.719, 0.9463], ["O", 0.3339, 0.2999, 0.5986], ["Be", 0.7308, 0.8581, 0.86], ["O", 0.1059, 0.341, 0.777], ["Be", 0.6487, 0.7191, 0.7165], ["Be", 0.3217, 0.3738, 0.8732], ["O", 0.1476, 0.1158, 0.9958], ["O", 0.9137, 0.0182, 0.8987], ["Be", 0.0045, 0.3925, 0.7433], ["Be", 0.4641, 0.256, 0.5906], ["O", 0.192, 0.3359, 0.8965], ["Be", 0.0783, 0.0565, 0.7416], ["Be", 0.8042, 0.9505, 0.9269], ["Be", 0.4032, 0.7922, 0.9029], ["O", 0.1079, 0.9116, 0.7482], ["O", 0.0738, 0.5425, 0.8202], ["O", 0.1255, 0.3802, 0.562], ["Be", 0.5187, 0.4055, 0.8845], ["O", 0.6023, 0.6122, 0.457], ["O", 0.3025, 0.5558, 0.5439], ["Be", 0.6369, 0.3095, 0.772], ["O", 0.9525, 0.0002, 0.5052], ["O", 0.0727, 0.7883, 0.8751], ["O", 0.9875, 0.3246, 0.6972], ["Be", 0.4743, 0.7442, 0.5854], ["O", 0.8287, 0.7748, 0.8446], ["O", 0.5663, 0.011, 0.51], ["Be", 0.9929, 0.4971, 0.859], ["O", 0.4892, 0.864, 0.7782], ["O", 0.0089, 0.2048, 0.8499], ["O", 0.9118, 0.0383, 0.6058], ["O", 0.7358, 0.6752, 0.5189], ["Be", 0.4852, 0.4987, 0.7274], ["O", 0.9607, 0.6787, 0.6603], ["O", 0.7253, 0.2342, 0.5084], ["Be", 0.6077, 0.3482, 0.6557], ["Be", 0.3498, 0.603, 0.9241], ["Be", 0.88, 0.1484, 0.9271], ["Be", 0.1679, 0.1076, 0.6461], ["Be", 0.2061, 0.2728, 0.5746], ["Be", 0.1906, 0.9059, 0.7028], ["Be", 0.6611, 0.1725, 0.9232], ["Be", 0.6282, 0.1209, 0.6226], ["O", 0.2276, 0.3126, 0.682], ["Be", 0.374, 0.054, 0.6915], ["O", 0.5955, 0.1103, 0.8794], ["O", 0.5558, 0.8629, 0.5937], ["O", 0.3265, 0.9334, 0.7106], ["O", 0.8675, 0.8885, 0.9815], ["Be", 0.9056, 0.89, 0.5279], ["O", 0.3373, 0.4752, 0.7353], ["Be", 0.0014, 0.8162, 0.6643]]}, "structure_after_r2scan": {"lattice_angstrom": [[10.88, 0.0, 0.0], [0.0, 10.88, 0.0], [0.0, 0.0, 29.598]], "sites_fractional": [["Si", 0.0167, 0.0292, 0.4575], ["Si", 0.2314, 0.2228, 0.4604], ["Si", 0.9895, 0.4815, 0.4604], ["Si", 0.2633, 0.7801, 0.4652], ["Si", 0.4917, 0.9647, 0.4636], ["Si", 0.7782, 0.2764, 0.4569], ["Si", 0.5026, 0.4967, 0.4501], ["Si", 0.7174, 0.6951, 0.462], ["Si", 0.1277, 0.3699, 0.4151], ["Si", 0.3824, 0.116, 0.4182], ["Si", 0.1251, 0.8793, 0.4157], ["Si", 0.3576, 0.6253, 0.4163], ["Si", 0.6279, 0.3661, 0.4098], ["Si", 0.876, 0.1291, 0.4117], ["Si", 0.6301, 0.862, 0.4171], ["Si", 0.8774, 0.6194, 0.4156], ["Si", 0.0015, 0.252, 0.3665], ["Si", 0.2521, 0.0002, 0.3686], ["Si", 0.0001, 0.7507, 0.3696], ["Si", 0.2452, 0.4987, 0.3679], ["Si", 0.4973, 0.2419, 0.3677], ["Si", 0.7475, 0.9967, 0.3694], ["Si", 0.4958, 0.7453, 0.3693], ["Si", 0.7514, 0.5001, 0.3667], ["Si", 0.125, 0.125, 0.3216], ["Si", 0.375, 0.375, 0.3216], ["Si", 0.125, 0.625, 0.3216], ["Si", 0.375, 0.875, 0.3216], ["Si", 0.625, 0.125, 0.3216], ["Si", 0.875, 0.375, 0.3216], ["Si", 0.625, 0.625, 0.3216], ["Si", 0.875, 0.875, 0.3216], ["Si", 0.0, 0.0, 0.2757], ["Si", 0.25, 0.25, 0.2757], ["Si", 0.0, 0.5, 0.2757], ["Si", 0.25, 0.75, 0.2757], ["Si", 0.5, 0.0, 0.2757], ["Si", 0.75, 0.25, 0.2757], ["Si", 0.5, 0.5, 0.2757], ["Si", 0.75, 0.75, 0.2757], ["Si", 0.125, 0.375, 0.2297], ["Si", 0.375, 0.125, 0.2297], ["Si", 0.125, 0.875, 0.2297], ["Si", 0.375, 0.625, 0.2297], ["Si", 0.625, 0.375, 0.2297], ["Si", 0.875, 0.125, 0.2297], ["Si", 0.625, 0.875, 0.2297], ["Si", 0.875, 0.625, 0.2297], ["Si", 0.0, 0.25, 0.1838], ["Si", 0.25, 0.0, 0.1838], ["Si", 0.0, 0.75, 0.1838], ["Si", 0.25, 0.5, 0.1838], ["Si", 0.5, 0.25, 0.1838], ["Si", 0.75, 0.0, 0.1838], ["Si", 0.5, 0.75, 0.1838], ["Si", 0.75, 0.5, 0.1838], ["Si", 0.125, 0.125, 0.1378], ["Si", 0.375, 0.375, 0.1378], ["Si", 0.125, 0.625, 0.1378], ["Si", 0.375, 0.875, 0.1378], ["Si", 0.625, 0.125, 0.1378], ["Si", 0.875, 0.375, 0.1378], ["Si", 0.625, 0.625, 0.1378], ["Si", 0.875, 0.875, 0.1378], ["Si", 0.0023, 0.0009, 0.0943], ["Si", 0.2503, 0.2499, 0.0904], ["Si", 0.998, 0.5017, 0.0881], ["Si", 0.2489, 0.7484, 0.0914], ["Si", 0.5026, 0.9986, 0.0908], ["Si", 0.7519, 0.2526, 0.091], ["Si", 0.5015, 0.4997, 0.0929], ["Si", 0.7449, 0.753, 0.0895], ["Si", 0.1242, 0.3715, 0.0407], ["Si", 0.3876, 0.1311, 0.0456], ["Si", 0.1215, 0.8768, 0.0478], ["Si", 0.3767, 0.6228, 0.0463], ["Si", 0.6293, 0.3817, 0.046], ["Si", 0.8883, 0.1306, 0.0473], ["Si", 0.6162, 0.8758, 0.0389], ["Si", 0.8704, 0.6319, 0.042], ["Si", 0.0358, 0.2135, 0.9946], ["Si", 0.2511, 0.0061, 0.0074], ["Si", 0.9715, 0.788, 0.0001], ["Si", 0.2787, 0.4759, 0.0009], ["Si", 0.4934, 0.2772, 0.9986], ["Si", 0.7717, 0.998, 0.0046], ["Si", 0.5101, 0.7161, 0.9934], ["Si", 0.7291, 0.5209, 0.9967], ["O", 0.0431, 0.7449, 0.9567], ["Be", 0.4643, 0.1527, 0.7688], ["Be", 0.2571, 0.7639, 0.6371], ["Be", 0.8154, 0.7326, 0.5553], ["Be", 0.794, 0.7155, 0.7935], ["O", 0.713, 0.5888, 0.8027], ["O", 0.715, 0.651, 0.6823], ["O", 0.9485, 0.7594, 0.5377], ["Be", 0.0626, 0.7881, 0.7523], ["Be", 0.0951, 0.3947, 0.6691], ["Be", 0.2518, 0.6843, 0.5593], ["O", 0.3819, 0.3741, 0.9854], ["O", 0.7315, 0.4412, 0.561], ["O", 0.8601, 0.4291, 0.8532], ["Be", 0.9653, 0.1958, 0.6971], ["O", 0.7451, 0.4117, 0.6539], ["O", 0.9569, 0.7463, 0.7824], ["O", 0.5064, 0.2242, 0.5414], ["Be", 0.6658, 0.1092, 0.8279], ["Be", 0.5722, 0.9007, 0.6406], ["Be", 0.4819, 0.1869, 0.8455], ["O", 0.7979, 0.1602, 0.8176], ["O", 0.1268, 0.1666, 0.5951], ["O", 0.1541, 0.1143, 0.7813], ["Be", 0.367, 0.9531, 0.8304], ["O", 0.7747, 0.6424, 0.5974], ["Be", 0.7995, 0.9109, 0.722], ["O", 0.1232, 0.1262, 0.4734], ["Be", 0.8552, 0.2782, 0.8517], ["Be", 0.0182, 0.6062, 0.6983], ["O", 0.5749, 0.2044, 0.7967], ["Be", 0.0464, 0.2193, 0.7902], ["O", 0.2893, 0.4614, 0.82], ["Be", 0.7496, 0.3941, 0.9082], ["O", 0.6805, 0.8969, 0.9043], ["O", 0.035, 0.555, 0.902], ["Be", 0.4429, 0.7192, 0.6919], ["Be", 0.8039, 0.0116, 0.578], ["Be", 0.2773, 0.3487, 0.7217], ["O", 0.1409, 0.8451, 0.6567], ["O", 0.3002, 0.1184, 0.6533], ["Be", 0.3638, 0.5898, 0.8471], ["Be", 0.9545, 0.8208, 0.8304], ["O", 0.9514, 0.1545, 0.7514], ["Be", 0.9037, 0.0457, 0.6557], ["O", 0.064, 0.0943, 0.6816], ["O", 0.5638, 0.2461, 0.6288], ["O", 0.9459, 0.5356, 0.7368], ["O", 0.5332, 0.8306, 0.6858], ["Be", 0.1966, 0.7953, 0.856], ["O", 0.2893, 0.9589, 0.9567], ["O", 0.7218, 0.025, 0.7413], ["Be", 0.9871, 0.1548, 0.5828], ["O", 0.3175, 0.687, 0.6771], ["Be", 0.1511, 0.4513, 0.8044], ["Be", 0.6267, 0.0658, 0.7046], ["Be", 0.0124, 0.6112, 0.7739], ["Be", 0.5751, 0.557, 0.7969], ["O", 0.9512, 0.4763, 0.6085], ["O", 0.2941, 0.7074, 0.8787], ["O", 0.3855, 0.0929, 0.8129], ["Be", 0.8105, 0.3081, 0.6862], ["O", 0.7817, 0.4559, 0.9525], ["O", 0.5445, 0.4614, 0.6814], ["Be", 0.0422, 0.5843, 0.6201], ["O", 0.777, 0.25, 0.9001], ["Be", 0.6187, 0.1433, 0.529], ["O", 0.5284, 0.4339, 0.7724], ["Be", 0.4207, 0.3066, 0.5153], ["O", 0.3821, 0.8684, 0.479], ["Be", 0.6439, 0.9137, 0.7759], ["O", 0.3977, 0.5093, 0.8913], ["O", 0.6311, 0.0227, 0.6556], ["O", 0.9868, 0.227, 0.9421], ["O", 0.6217, 0.6213, 0.9819], ["Be", 0.6304, 0.9362, 0.5549], ["Be", 0.4336, 0.5388, 0.5382], ["O", 0.1916, 0.7521, 0.5123], ["Be", 0.2001, 0.05, 0.9353], ["Be", 0.5724, 0.9685, 0.878], ["O", 0.8392, 0.1691, 0.6716], ["Be", 0.9138, 0.086, 0.8399], ["O", 0.2369, 0.8941, 0.8217], ["O", 0.5606, 0.241, 0.9524], ["O", 0.4424, 0.9083, 0.8726], ["O", 0.2852, 0.2661, 0.5095], ["O", 0.4688, 0.6401, 0.8164], ["Be", 0.2298, 0.5953, 0.7026], ["Be", 0.0352, 0.9722, 0.8784], ["Be", 0.6726, 0.5812, 0.556], ["Be", 0.1316, 0.973, 0.7982], ["O", 0.1197, 0.5348, 0.6688], ["O", 0.7263, 0.8031, 0.7514], ["O", 0.4885, 0.0797, 0.7222], ["O", 0.512, 0.6542, 0.7333], ["O", 0.2338, 0.5388, 0.9521], ["Be", 0.4559, 0.9201, 0.7264], ["Be", 0.3768, 0.4118, 0.7801], ["Be", 0.9969, 0.3755, 0.5767], ["O", 0.6809, 0.0832, 0.5749], ["Be", 0.0875, 0.2224, 0.8897], ["O", 0.7749, 0.8875, 0.5548], ["O", 0.1255, 0.6725, 0.7344], ["O", 0.1347, 0.075, 0.8926], ["Be", 0.2936, 0.257, 0.6415], ["Be", 0.1384, 0.471, 0.9183], ["O", 0.9106, 0.2665, 0.5656], ["O", 0.0553, 0.5477, 0.5035], ["O", 0.6613, 0.9589, 0.8248], ["O", 0.9977, 0.9701, 0.8241], ["Be", 0.4773, 0.7315, 0.7782], ["Be", 0.8096, 0.4848, 0.6026], ["O", 0.4261, 0.303, 0.8648], ["O", 0.3465, 0.2666, 0.7601], ["O", 0.8908, 0.9124, 0.6821], ["O", 0.5296, 0.618, 0.563], ["O", 0.4704, 0.4368, 0.5003], ["Be", 0.79, 0.3193, 0.5437], ["O", 0.3337, 0.7588, 0.5934], ["O", 0.752, 0.0775, 0.9555], ["Be", 0.7385, 0.4994, 0.8423], ["Be", 0.8035, 0.1621, 0.7606], ["Be", 0.8134, 0.6741, 0.6459], ["Be", 0.1656, 0.508, 0.5453], ["Be", 0.0422, 0.6955, 0.9102], ["Be", 0.2802, 0.1646, 0.7889], ["O", 0.1198, 0.6334, 0.5794], ["O", 0.7371, 0.2867, 0.738], ["O", 0.8795, 0.3808, 0.4751], ["Be", 0.0623, 0.6829, 0.5303], ["Be", 0.6748, 0.5193, 0.6781], ["O", 0.6406, 0.4436, 0.8746], ["O", 0.4305, 0.7244, 0.9449], ["O", 0.3387, 0.299, 0.5961], ["Be", 0.7265, 0.866, 0.8573], ["O", 0.0927, 0.3519, 0.7727], ["Be", 0.6394, 0.7321, 0.7144], ["Be", 0.3079, 0.3839, 0.8702], ["O", 0.1522, 0.1156, 0.9839], ["O", 0.8975, 0.029, 0.8941], ["Be", 0.9914, 0.4052, 0.7395], ["Be", 0.4683, 0.2532, 0.5893], ["O", 0.1756, 0.3481, 0.8927], ["Be", 0.0639, 0.0635, 0.735], ["Be", 0.794, 0.9606, 0.9238], ["Be", 0.3958, 0.803, 0.9016], ["O", 0.1006, 0.9206, 0.7437], ["O", 0.0595, 0.5499, 0.8174], ["O", 0.1291, 0.382, 0.5626], ["Be", 0.5047, 0.4134, 0.8828], ["O", 0.5969, 0.6091, 0.4578], ["O", 0.2997, 0.5572, 0.54], ["Be", 0.6239, 0.3173, 0.7676], ["O", 0.9458, 0.9939, 0.503], ["O", 0.0594, 0.8028, 0.8728], ["O", 0.9753, 0.3391, 0.6932], ["Be", 0.4736, 0.743, 0.582], ["O", 0.8202, 0.7782, 0.8417], ["O", 0.5716, 0.0044, 0.5089], ["Be", 0.9802, 0.5086, 0.8575], ["O", 0.4959, 0.8703, 0.7731], ["O", 0.9946, 0.2179, 0.845], ["O", 0.9208, 0.0384, 0.6031], ["O", 0.7344, 0.6757, 0.5165], ["Be", 0.4743, 0.5064, 0.7235], ["O", 0.9543, 0.6884, 0.6569], ["O", 0.7255, 0.2297, 0.5061], ["Be", 0.6049, 0.3628, 0.6512], ["Be", 0.3383, 0.6122, 0.9229], ["Be", 0.866, 0.1573, 0.9256], ["Be", 0.1586, 0.1069, 0.641], ["Be", 0.2154, 0.2712, 0.5662], ["Be", 0.1922, 0.8961, 0.7016], ["Be", 0.649, 0.1786, 0.9197], ["Be", 0.6399, 0.1281, 0.6216], ["O", 0.215, 0.3217, 0.6774], ["Be", 0.3655, 0.0601, 0.6909], ["O", 0.585, 0.1164, 0.8758], ["O", 0.556, 0.8595, 0.5919], ["O", 0.3226, 0.9371, 0.71], ["O", 0.866, 0.893, 0.9798], ["Be", 0.9055, 0.886, 0.5288], ["O", 0.3254, 0.4832, 0.7312], ["Be", 0.9975, 0.8258, 0.6608]]}, "definitions": "The barrier for holes is the channel's valence edge less the insulator's, and that for electrons is the insulator's conduction edge less the channel's. By our own rule, the glass's valence edge passes over one filled level for every 20 anions, which in oxides usually puts it 0.2 to 0.7 eV under the highest, and with nitrogen can put it further. Its conduction edge passes over up to as many empty levels that are spread over fewer than ten atoms.", "run_times": ["r²SCAN and HSE06 on the channel's crystal in our DFT code (8 atoms): 26 s on 16 vCPUs (Intel Xeon).", "melt, quench and vibrations of the glass with PET-MAD, 6 runs (152 atoms): 3,662 to 5,825 s each on 4 vCPUs (AMD EPYC).", "r²SCAN relaxation of the glass in our DFT code, 6 runs (152 atoms): 61 to 230 s each on 16 vCPUs (AMD EPYC, Intel Xeon).", "levels of the glass in our DFT code, once with HSE06 and twice with dielectric-dependent PBE0, 6 runs (152 atoms): 126 to 235 s each on 16 vCPUs (AMD EPYC, Intel Xeon).", "melt and quench of the insulator on the channel with PET-MAD, 10 runs (272 atoms): 765 to 1,690 s each on 16 vCPUs (AMD EPYC, Intel Xeon).", "r²SCAN relaxation of the stack in our DFT code, 10 runs (272 atoms): 64 to 218 s each on 16 vCPUs (AMD EPYC)."]}